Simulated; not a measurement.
{"formula": "Nb3Mn2Fe", "space_group": "P4/mmm", "property": "magnetocrystalline anisotropy and orbital moments", "method": {"name": "r²SCAN with spin–orbit coupling, in the projected form, by second variation, summed by tetrahedra", "program": "dft", "known_error": "On 20 ferromagnetic metals in our tests, given their measured structures and orders, it had the measured easy direction for 16 and the anisotropy constant within a factor of two for 10, but another order can reverse its sign. r²SCAN has no unique form for spins that can tilt. On 60 random magnets with small cells, in the DFT code but with smearing, older PAW data and coarser k-meshes, the spin–orbit part in its multicollinear form, which we trust less, differed from the projected form's by a median of 21%, and had the other sign for 6. In the projected form, second variation came within 10% of self-consistent runs for 56 of the 58 of those that had both."}, "notes": ["The anisotropy is for 0 K, and includes the dipolar energy. We haven't tested the orbital moments against measurements.", "An element's sites are numbered as they come in the structure.", "The remaining notes are on the crystal's structure and ground state.", "r²SCAN puts the magnetic metals Cr, Fe and Co too low in energy beside many of their compounds, so one that has been made can seem unstable, most of all where that element is among its competing phases.", "r²SCAN can give a metal moments that are too large, or that the real one lacks, and can choose the wrong order."], "structure": {"cell": {"a": 3.055, "c": 9.197}, "sites": [["Nb", "1a", 0, 0, 0], ["Nb", "2g", 0, 0, 0.3314], ["Mn", "2h", 0.5, 0.5, 0.1657], ["Fe", "1d", 0.5, 0.5, 0.5]], "relaxed_in": "r²SCAN", "starting_structure": "a calculated one from the Alexandria database"}, "values": {"anisotropy_constant_MJ_per_m3": 0.19, "anisotropy_energy_meV_per_magnetic_atom": 0.1, "easy_axis": "c", "direction_is_clear_of_the_k_point_error": true, "spin_magnetisation_T": 0.15, "orbital_moments_μB": {"spins along c": {"Nb2": -0.001, "Fe": 0.035}, "spins along a": {"Nb2": -0.005, "Fe": 0.034}}}, "ground_state": {"method": "r²SCAN", "program": "dft", "energy_above_hull_meV_per_atom": 81, "magnetic_order": "ferromagnetic"}, "notes_on_the_results": {"notes": ["Spin–orbit coupling is added to the collinear state by second variation. In r²SCAN the spin moments within atomic spheres are Nb2 −0.15, Mn −0.07, Fe 1.82 μB.", "The easy axis is c. Spins at right angles to it, along a, cost 0.101 meV per magnetic atom more, so K = 0.188 MJ/m³, to within about 0.023 from the k-points and how they are summed.", "In meV per magnetic atom, the energy along a less that along c is made of +0.114 from spin–orbit coupling in second variation with smearing, +0.007 from removing the smearing and −0.020 from the dipolar fields between the atoms (without a sample's shape). Half the change in each element's spin–orbit energy is Nb +0.141, Mn −0.005, Fe −0.035. That splits what two elements cause together equally between them, and would add up to the first part if second order were exact.", "Orbital moments are means over a site's atoms, projected on orthogonalised (Löwdin) atomic orbitals, in second variation, and positive where parallel to the atom's spin.", "The anisotropy field 2|K|/M would be 3.10 T and the hardness 3.19, but no field, magnetic hardness or energy product is given as a value where μ₀M is under 0.2 T.", "The dipolar part is summed over the spin density of the run without spin–orbit coupling. It leaves out each atom's field on itself, taking an atom to be all the points that lie nearest to it. With touching spheres as the atoms, it would be −0.019 meV per magnetic atom, in place of −0.020.", "In its projected form, r²SCAN sees the spin density only along the direction that is being tested, so a tilt of the spins away from that direction has no exchange field.", "The finest k-mesh has 11,664 points. The directions' energies are summed on it by tetrahedra, which have no smearing but converge more slowly with the k-mesh. The density, the spin and orbital moments and the elements' shares have a Gaussian smearing of 0.1 eV. The PAW data and the cutoff, of 561 eV, are the defaults of the DFT code."]}, "run_times": {"this_property": ["r²SCAN single point (6 atoms, 432 k-points, spin-polarised): 10 s on 4 vCPUs (Intel Xeon).", "NumPy and SciPy, dipolar sum over the spin density: 2 s on 4 vCPUs (Intel Xeon).", "r²SCAN single point with force-theorem magnetic anisotropy, continued from the converged state, 2 runs (6 atoms, 432 k-points, spin-polarised): 80 s (3,456-point k-mesh for the non-self-consistent bands) and 2.9 min (11,664-point k-mesh for the non-self-consistent bands) on 4 vCPUs (Intel Xeon).", "Together these used 18 vCPU-minutes."]}}